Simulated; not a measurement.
{"formula": "Hf2TaNbC4", "space_group": "P2/m", "property": "electric field gradients and quadrupole couplings", "method": {"name": "r²SCAN", "program": "dft", "known_error": "In our tests on 74 crystals, 83 quadrupole couplings of various elements lay typically 10% from the measured ones, and within 25% four times in five, though small ones can be far off."}, "notes": ["The gradients are for atoms at rest. Vzz is the tensor's principal value of largest size. A coupling is the size of eQVzz/h, for the isotope's tabulated quadrupole moment Q (Stone, IAEA, INDC(NDS)-0833, 2021). A site's number counts its element's sites in the structure's order.", "Spin–orbit coupling is left out, which can move the gradients at and beside Hf and Ta. In our tests it moved some heavy elements' by next to nothing, and Bi's in Bi₂Se₃ by over half."], "values": {"sites": {"Hf1": {"Vzz_1e21_V_per_m2": 3.04, "asymmetry": 0.19, "isotope": "177Hf", "quadrupole_coupling_size_MHz": 247, "highest_NQR_line_MHz": 52.8}, "Hf2": {"Vzz_1e21_V_per_m2": 3.1, "asymmetry": 0.01, "isotope": "177Hf", "quadrupole_coupling_size_MHz": 253, "highest_NQR_line_MHz": 54.2}, "Ta": {"Vzz_1e21_V_per_m2": -5.29, "asymmetry": 0.14, "isotope": "181Ta", "quadrupole_coupling_size_MHz": 406, "highest_NQR_line_MHz": 86.8}, "Nb": {"Vzz_1e21_V_per_m2": -2.3, "asymmetry": 0.03, "Vzz_axis": "at 54° to its shortest bond (to C)", "isotope": "93Nb", "quadrupole_coupling_size_MHz": 17.8, "highest_NQR_line_MHz": 2.97}, "C1": {"Vzz_1e21_V_per_m2": -0.11, "asymmetry": 0.1}, "C2": {"Vzz_1e21_V_per_m2": -0.1, "asymmetry": 0.22}}}, "structure": {"cell": {"a": 5.567, "b": 3.213, "c": 5.582, "beta": 109.46}, "sites": [["Hf", "1a", 0, 0, 0], ["Hf", "1e", 0.5, 0.5, 0], ["Ta", "1f", 0, 0.5, 0.5], ["Nb", "1g", 0.5, 0, 0.5], ["C", "2m", 0.2454, 0, 0.7412], ["C", "2n", 0.2511, 0.5, 0.2579]], "relaxed_in": "r²SCAN", "starting_structure": "a calculated one from the Alexandria database"}, "ground_state": {"method": "r²SCAN", "program": "dft", "energy_above_hull_meV_per_atom": 0, "magnetic_order": "none"}, "notes_on_the_results": {"notes": ["By Löwdin's projections, Nb's d orbitals hold 3.85 electrons, and dxy + dx²−y² − (dxz + dyz)/2 − dz² is −0.05, with z along the axis of Vzz. These counts move charge from anions to cations, so they compare only between sites with like neighbours, and to about 0.03 electron. A positive imbalance makes Vzz more positive, but uneven p orbitals, which aren't counted, often outweigh it.", "At Hf1, Hf2, Ta, C1 and C2, a coarser mesh of k-points may change the gradient by up to a quarter, or by 0.04 × 10²¹ V/m² where it is small."]}, "run_times": {"this_property": ["r²SCAN single point with electric field gradients, 2 runs (8 atoms): 18 s (1,920 k-points) and 28 s (4,290 k-points) on 16 vCPUs (AMD EPYC).", "r²SCAN single point (8 atoms, 972 k-points): 14 s on 16 vCPUs (AMD EPYC).", "Together these used 16 vCPU-minutes."]}}